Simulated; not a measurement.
{"formula": "ThNiSi", "space_group": "I4_1md", "property": "optical response and colour of a metal", "method": {"name": "r²SCAN", "program": "dft", "known_error": "In our tests on 21 metals, its reflectance near 633 nm missed the measured one by 4 percentage points in the median, but by 19 to 28 in copper, TiN and AuAl₂, and in an earlier test by 38 in VN."}, "notes": ["The spectrum is that of independent particles, without local fields or spin–orbit coupling. The free electrons' damping isn't calculated, but taken as 0.1 eV. The transitions between bands are smeared by 0.1 eV, and their lifetimes, which would smooth peaks and dips, are left out.", "A reflectance is a flat surface's at normal incidence, and the colour is that of its mirror reflection in daylight. They and ε are means over polarisations. The film is free-standing and has that mean ε, and the sunlight is AM1.5G. The sphere is far smaller than the wavelength, and a value for a range is a mean over photon energy.", "The lowest plasmon is taken as the first energy at which ε₁ rises through zero with an ε₂ under 2, or under 5 if that zero is sharp. The strongest peak of energy loss can lie far higher. Over 8 eV ε₁ often grazes zero, so the plasmon can be many eV wide, and another zero could have counted. Its energy hasn't been tested against measurement."], "structure": {"cell": {"a": 4.085, "c": 13.956}, "sites": [["Th", "4a", 0, 0, 0], ["Ni", "4a", 0, 0, 0.4104], ["Si", "4a", 0, 0, 0.5801]], "relaxed_in": "r²SCAN", "starting_structure": "a calculated one from the Materials Project"}, "values": {"unscreened_plasma_energy_of_free_electrons_eV": 2.98, "least_unscreened_plasma_energy_over_polarisations_eV": 2.65, "polarisation_of_plasmon_and_onset": "across c", "lowest_plasmon_eV": 15.11, "interband_onset_eV": null, "reflectance_percent": {"450 nm": 49, "550 nm": 53, "633 nm": 51, "650 nm": 51}, "permittivity_at_633_nm": {"ε1": 6.3, "ε2": 21}, "interband_ε2": {"0.5 eV": 56, "0.75 eV": 42, "1 eV": 41, "1.25 eV": 20, "1.5 eV": 16, "2 eV": 21, "3 eV": 14, "5 eV": 8.2}, "colour_CIELAB": {"L*": 77, "a*": 0, "b*": 3, "C*": 3}, "sunlight_absorbed_by_an_opaque_piece_percent": 46, "daylight_through_a_10_nm_film_percent": 23, "width_of_hyperbolic_range_eV": 0.0, "absorption_of_a_small_sphere_in_water_um2_per_um3": {"400 to 700 nm": 14, "700 to 1350 nm": 6.2}, "mean_interband_ε2_from_800_to_2500_nm": 34}, "ground_state": {"method": "r²SCAN", "program": "dft", "energy_above_hull_meV_per_atom": 0, "magnetic_order": "none"}, "notes_on_the_results": {"notes": ["The free electrons' plasma energy is 2.98 eV (3.1 across c and 2.6 along c). The plasmon is given for light polarised across c, where the crystal conducts best. That polarisation's ε₁ first rises through zero at 0.68 eV, but with an ε₂ of 37 that is too damped to count as a plasmon. The lowest zero that is sharp, or has little loss, is the plasmon at 15.11 eV.", "Up to 8 eV, the mean ε₂ of the transitions between bands has a local peak of 22 at 2.0 eV. For light polarised across c, the ε₂ of the transitions between bands is already over 1 at 0.3 eV, the lowest energy that is looked at, so no onset is given. A clear window, in which it stays under 1 just above the plasmon, is looked for only where the plasmon lies under 5 eV.", "At 633 nm, depending on the polarisation, it reflects 50% across c and 54% along c, a contrast of 4 points.", "Between 0.5 and 5 eV, a small sphere of it in water absorbs with its most prominent peak at 1.44 eV, where its cross-section for each volume is 8.6 μm² per μm³ and ε is 1.7 + 14i for the polarisation that absorbs most. By 5 eV that cross-section has risen further, to 52. The sphere's plasmon needs ε₁ near −3.5 and a small ε₂.", "From 2.16 eV to 3.17 eV, ε₁ is negative for one polarisation and positive for another, and that is the widest of several such stretches. But to count as hyperbolic it has to be larger in size than ε₂ in both, and no such range is 0.05 eV wide. Within that stretch it comes nearest at 2.56 eV, where ε is 3.9 + 16i across c and −2.6 + 17i along c."]}, "run_times": {"this_property": ["r²SCAN single point with independent-particle optics (6 atoms, 512 k-points, 69 empty bands): 8.8 min on 4 vCPUs (AMD EPYC)."]}}